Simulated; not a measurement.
{"formula": "GeSiF6", "space_group": "Fmmm", "property": "Bader charges", "method": {"name": "r²SCAN+rVV10, with Bader's analysis of the density", "program": "our DFT code", "known_error": "In our tests on over 100 crystals, our DFT code's and VASP's mean charges of an element differed by 0.01 e in the median, and by about 0.3 e at most, in perchlorates, where our DFT code's match a calculation with all the electrons."}, "notes": ["A Bader charge is not an oxidation state: in a salt it's usually smaller, and in an alloy it also counts how the atoms share the space.", "Our own script averages the atoms' charges, and gives any maximum of the density on a bond between two like atoms of a non-metal or metalloid to those atoms.", "The remaining notes are on the crystal's structure and ground state.", "The gap of a halide in r²SCAN+rVV10 is typically 25 to 35% too narrow, by our tests."], "values": {"mean_charges_e": {"Ge": 1.63, "Si": 3.41, "F": -0.84}, "mean_basin_volumes_Å3": {"Ge": 16.0, "Si": 2.3, "F": 14.8}}, "structure": {"cell": {"a": 6.348, "b": 7.787, "c": 10.04}, "sites": [["Ge", "4a", 0, 0, 0], ["Si", "4b", 0, 0, 0.5], ["F", "8h", 0, 0.2804, 0], ["F", "16n", 0.1901, 0, 0.3825]], "relaxed_in": "r²SCAN+rVV10", "starting_structure": "a calculated one from the Alexandria database"}, "ground_state": {"method": "r²SCAN+rVV10", "program": "our DFT code", "energy_above_hull_meV_per_atom": 121, "magnetic_order": "none"}, "notes_on_the_results": {"notes": ["The basins leave out 13% of the cell, where the density is under 0.001 electrons per bohr³."]}, "run_times": {"this_property": ["Our DFT code, r²SCAN+rVV10 single point with Bader charges (8 atoms, 288 k-points): 14 s on 4 vCPUs (AMD EPYC)."]}}